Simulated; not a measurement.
{"formula": "Ag5GaCl8", "space_group": "I-4", "property": "effective masses", "method": {"name": "r²SCAN+rVV10 without spin–orbit coupling or phonons, as the bare bands' conductivity masses, averaged over each edge's carriers at 300 K", "program": "The DFT code and BoltzTraP2 26.3.1", "known_error": "In our tests against HSE06 with spin–orbit coupling, r²SCAN's mean masses were 8% off for the electrons of 12 semiconductors and 13% off for the holes of nine, which were mostly too light."}, "notes": ["A carrier's mass is the harmonic mean over directions.", "The distance to the next band is the least at one k-point, among the states within 0.1 eV of the edge.", "The remaining notes are on the crystal's structure and ground state.", "r²SCAN+rVV10 puts Cu's and Ag's filled d levels too high, so such a compound's gap is typically 1 to 2 eV too narrow, and can close."], "caution": "The crystal's structure or ground state is in some doubt; see the notes after the results.", "values": {"electron_mass_mₑ": 0.5, "electron_masses_by_direction_mₑ": {"in the ab plane": 0.53, "along c": 0.44}, "electron_density_of_states_mass_mₑ": 0.49, "effective_density_of_conduction_states_at_300_K_per_cm3": 8.6e+18, "conduction_bottom_at": "Γ", "distance_to_the_next_conduction_band_eV": 1.17, "hole_mass_mₑ": 2.2, "hole_masses_by_direction_mₑ": {"in the ab plane": 3.6, "along c": 1.2}, "hole_density_of_states_mass_mₑ": 2.6, "effective_density_of_valence_states_at_300_K_per_cm3": 1e+20, "valence_top_at": "Γ", "distance_to_the_next_valence_band_eV": 0.44}, "structure": {"cell": {"a": 7.962, "c": 11.911}, "sites": [["Ag", "2a", 0, 0, 0], ["Ag", "8g", 0.195, 0.3356, 0.7262], ["Ga", "2c", 0, 0.5, 0.25], ["Cl", "8g", 0.0157, 0.7358, 0.3451], ["Cl", "8g", 0.0612, 0.2842, 0.913]], "relaxed_in": "r²SCAN+rVV10", "starting_structure": "a calculated one from the Alexandria database"}, "ground_state": {"method": "r²SCAN+rVV10", "program": "dft", "energy_above_hull_meV_per_atom": 100, "magnetic_order": "none"}, "notes_on_the_results": {"notes": ["The remaining notes are on the crystal's structure and ground state.", "The crystal's relaxation moved far from the starting structure."]}, "run_times": {"this_property": ["r²SCAN+rVV10 single point with band energies, 5 runs (14 atoms, 3×3×3 k-mesh): from 17 s (bands at 26 k-points) to 39 s (bands at 155 k-points) on 16 vCPUs, summing to 2.1 min.", "r²SCAN+rVV10 single point with band energies (14 atoms, 3×3×3 k-mesh, bands at 23 k-points): 31 s on 4 vCPUs (Intel Xeon).", "BoltzTraP2, band interpolation and Boltzmann transport (14 atoms, 2 bands, 383 irreducible k-points): 6 s on 4 vCPUs (AMD EPYC).", "Together these used 36 vCPU-minutes."]}}